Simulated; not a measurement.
{"formula": "CaCuZn3", "space_group": "Cmcm", "property": "relaxed structure and formation energy", "method": {"name": "r²SCAN", "program": "dft", "known_error": "On alloys and other crystals with few anions or none in our tests, it missed measured formation enthalpies by 0.05 eV per atom and volumes by 1.5% on average. Its competing phases and elements may have used any of our builds. Put on one zero, their energies agreed within 0.13 meV per atom in nine of ten, but about one magnetic run in fifty ended in another state."}, "notes": ["DFT took every step of the relaxation. No distortion of lower symmetry was looked for, except any that an order of spins or orbitals brings, so the crystal may be unstable against one.", "The hull is built from a list of measured and predicted phases of these elements, in the same method. Most of those were relaxed by a learned potential and then loosely by DFT, which in a few left the potential's cell as it was.", "In our tests the cohesive energies of 22 transition metals missed by 0.4 eV per atom on average, and a compound carries its elements' errors in proportion.", "The states at the Fermi level are averaged over about 0.1 eV.", "A label such as Zn1 counts that element's sites, in the structure's order.", "The formation energy is relative to fcc Ca, fcc Cu and hcp Zn.", "Our list of phases has no other structure of this formula, so none was compared."], "structure": {"cell": {"a": 5.823, "b": 10.608, "c": 5.8}, "sites": [["Ca", "4c", 0, 0.2471, 0.25], ["Cu", "4c", 0, 0.6378, 0.25], ["Zn", "4c", 0, 0.8657, 0.25], ["Zn", "8e", 0.2641, 0, 0]], "relaxed_in": "r²SCAN", "before_relaxation": {"source": "a calculated one from the Alexandria database", "space_group": "Cmcm", "cell": {"a": 5.896, "b": 10.754, "c": 5.905}, "sites": [["Ca", "4c", 0, 0.2463, 0.25], ["Cu", "4c", 0, 0.6384, 0.25], ["Zn", "4c", 0, 0.8648, 0.25], ["Zn", "8e", 0.2642, 0, 0]]}}, "values": {"formation_energy_eV_per_atom": -0.203, "energy_above_hull_meV_per_atom": 56, "cohesive_energy_eV_per_atom": 2.28, "band_gap_eV": 0.0, "states_at_fermi_level_per_eV_per_atom": 0.45, "unenhanced_sommerfeld_coefficient_mJ_per_K2_per_mol_of_atoms": 1.06, "density_g_per_cm3": 5.56, "volume_Å3_per_atom": 17.91, "magnetic_order": "none", "dimensions_of_bonding": 3, "is_polar": false, "nearest_neighbours_Å": {"Cu–Zn": 2.42, "Ca–Cu": 3.13}, "neighbours": {"Ca": "4 Cu (2 at 3.13 and 2 at 3.15 Å) and 12 Zn at 3.14 to 3.37 Å", "Cu": "5 Zn (1 at 2.42 and 4 at 2.47 Å) and 4 Ca (2 at 3.13 and 2 at 3.15 Å)", "Zn1": "1 Cu at 2.42 Å, 4 Zn at 2.55 Å and 4 Ca (2 at 3.14 and 2 at 3.17 Å)", "Zn2": "2 Cu at 2.47 Å, 6 Zn at 2.55 to 3.08 Å and 4 Ca (2 at 3.34 and 2 at 3.37 Å) [distorted cuboctahedron]"}, "lowest_mixture_of_other_formulas": [{"formula": "CaCu2Zn3", "space_group": "P6/mmm", "share_of_atoms": 0.6, "formation_energy_eV_per_atom": -0.239, "structure_is_from": "Alexandria"}, {"formula": "CaZn2", "space_group": "Imma", "share_of_atoms": 0.2, "formation_energy_eV_per_atom": -0.318, "structure_is_from": "the Materials Project"}, {"formula": "CaZn5", "space_group": "P6/mmm", "share_of_atoms": 0.2, "formation_energy_eV_per_atom": -0.263, "structure_is_from": "the Materials Project"}], "energy_above_that_mixture_meV_per_atom": 56}, "notes_on_the_results": {"notes": ["No lower state came from starting with parallel spins."]}, "run_times": {"relaxation_and_ground_state": ["The learned potential PET-MAD, first guess at the structure, which DFT may not use (10 atoms): 11 s on 4 vCPUs (AMD EPYC).", "r²SCAN single point, 10 runs (10 atoms): from 8 s (180 k-points, light settings) to 24 s (560 k-points) on 4 vCPUs (AMD EPYC), summing to 2.5 min.", "r²SCAN relaxation, 4 runs (10 atoms): from 10 s (240 k-points, 4 steps) to 17 s (560 k-points, 4 steps) on 16 vCPUs, summing to 56 s.", "r²SCAN relaxation (10 atoms, 96 k-points, 4 steps): 14 s on 4 vCPUs (AMD EPYC).", "r²SCAN single point with band energies (10 atoms, 256 k-points, bands at 207 k-points): 15 s on 16 vCPUs (AMD EPYC).", "Together these used 31 vCPU-minutes."]}}